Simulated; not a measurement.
{"formula": "Sr2InIrO6", "space_group": "P2_1/c", "property": "surface energy and band edges", "of": {"face": "(0 1 0)", "termination": "O, with O at 0.12 Å and SrO at 1.13 Å beneath it as cut"}, "method": {"name": "r²SCAN on a slab, with HSE06 for the band edges that are marked so", "program": "dft", "known_error": "Magnets with a gap are untested, and on ten faces of other crystals ionisation energies were on average 0.8 eV too low in r²SCAN and 0.4 eV off in HSE06, and up to 1.7 and 1.1 too low."}, "notes": ["The slab was started in the crystal's magnetic order, and no other was tried at the face.", "The moments are sizes, for each element's outermost atoms, however deep those lie. Each is within a sphere whose radius is about 0.4 of its atom's shortest bond, so a change in that bond at the face changes the value by that alone.", "The cut breaks 13.1 Sr–O (2.59 to 2.75 Å), 4.4 In–O (2.18 Å) and 4.4 Ir–O (2.00 Å) bonds per nm², besides 4.4 Sr–O (3.19 to 3.20 Å) contacts, for the two new faces together.", "The slab's atoms weren't shaken in DFT, so any distortion that orders the orbitals at the face may have been missed. In our tests with a U on six faces whose ions have a choice of orbitals, shaking lowered two surface energies, by 12 and 23%.", "The slab is bare and stoichiometric. A learned potential (PET-OMat) chose its cut and starting positions, from which r²SCAN relaxed it, with its middle held. A reconstruction may have been missed.", "The values leave out spin–orbit coupling.", "The remaining notes are on the crystal's structure and ground state.", "The magnetic orders were compared without spin–orbit coupling, which is strong on Ir, and can change which is lowest.", "r²SCAN can choose the wrong magnetic order, or give one to a crystal that really has none."], "caution": "The crystal's structure or ground state is in some doubt; see the notes after the results.", "values": {"surface_energy_J_per_m2": 1.37, "ionisation_energy_eV": 5.1, "electron_affinity_eV": 4.85, "ionisation_energy_hse06_eV": 6.03, "electron_affinity_hse06_eV": 4.57, "gap_at_face_eV": 0.25, "tensile_surface_stress_averaged_over_directions_N_per_m": 0.0, "outer_atoms_move_out_from_slab_middle_A": {"O": -0.23}, "moment_within_spheres_of_topmost_atoms_μB": {"Ir": 0.7}, "their_moment_within_spheres_in_the_crystal_μB": {"Ir": 0.81}}, "structure": {"cell": {"a": 5.687, "b": 5.718, "c": 9.832, "beta": 124.75}, "sites": [["Sr", "4e", 0.2568, 0.033, 0.751], ["In", "2a", 0, 0, 0], ["Ir", "2d", 0.5, 0, 0.5], ["O", "4e", 0.1863, 0.0202, 0.2589], ["O", "4e", 0.2673, 0.702, 0.0343], ["O", "4e", 0.3369, 0.2233, 0.0429]], "relaxed_in": "r²SCAN", "starting_structure": "a calculated one from the Alexandria database", "slab": {"atoms": 120, "thickness_A": 17.2, "surface_cell": {"a": 8.08, "b": 11.37, "gamma": 90.6}}}, "ground_state": {"method": "r²SCAN", "program": "dft", "energy_above_hull_meV_per_atom": 4, "magnetic_order": "antiferromagnetic"}, "notes_on_the_results": {"notes": ["Another cut of this face gives 1.35 J/m².", "The remaining notes are on the crystal's structure and ground state.", "The ground state's band edges weren't searched for again with spin–orbit coupling, so its gap with that may be too wide.", "Without a U, the gap in r²SCAN of a compound with moments on an open d shell can be several times too narrow.", "By the formula's charges, its Ir has four 5d electrons, and in an octahedron spin–orbit coupling usually leaves such an ion with no moment (J = 0). So the real crystal may well have no moments on Ir, and no order of them. In our tests K₂OsBr₆ and Ba₂YIrO₆ kept their moments even with the coupling, though both are really non-magnetic (Warzanowski et al., doi:10.1103/PhysRevB.108.125120, 2023; and Hammerath et al., arXiv:1707.06027, 2017)."]}, "run_times": {"this_property": ["The learned potential PET-OMat, first guess at the structure, which DFT may not use (40 atoms): 11 s on 4 vCPUs (AMD EPYC).", "The learned potential PET-OMat, screening and relaxations of candidate slabs, 4 runs: from 2.9 min (at most 96 atoms, 1 face) to 17 min (at most 200 atoms, 8 faces) on 16 vCPUs (AMD EPYC), summing to 30 min.", "r²SCAN single point, 19 runs (spin-polarised): from 28 s (40 atoms, 72 k-points) to 19 min (200 atoms, 9 k-points, cell with vacuum) on 16 vCPUs, summing to 87 min.", "r²SCAN single point, 3 runs (200 atoms, 25 k-points, spin-polarised, cell with vacuum): 23 to 34 min each on 32 vCPUs (Intel Xeon), summing to 83 min.", "r²SCAN relaxation in a fixed cell, 10 runs (spin-polarised, cell with vacuum): from 3.5 min (120 atoms, 4 k-points, 7 steps) to 11 min (120 atoms, 16 k-points, 5 steps) on 16 vCPUs, summing to 66 min.", "r²SCAN relaxation in a fixed cell, 2 runs (200 atoms, 16 k-points, spin-polarised, cell with vacuum, 7 steps): 17 to 41 min each on 32 vCPUs.", "r²SCAN single point with band energies, 2 runs (200 atoms, 25 k-points, bands at 14 k-points, spin-polarised, cell with vacuum): 23 to 24 min each on 32 vCPUs (AMD EPYC).", "r²SCAN single point with band energies, 5 runs (spin-polarised): from 15 s (40 atoms, 16 k-points, bands at 1 k-point) to 12 min (120 atoms, 16 k-points, bands at 20 k-points, cell with vacuum) on 16 vCPUs, summing to 33 min.", "HSE06 single point with band energies (40 atoms, 16 k-points, bands at 1 k-point, spin-polarised): 73 s on 32 vCPUs (AMD EPYC).", "HSE06 single point (120 atoms, 4 k-points, spin-polarised, cell with vacuum): 21 min on 32 vCPUs (Intel Xeon).", "HSE06 single point, 4 runs (4 k-points, spin-polarised, cell with vacuum): from 5.7 min (80 atoms) to 16 min (120 atoms) on 16 vCPUs, summing to 37 min.", "Together these used 179 vCPU-hours.", "These runs were for 5 cuts of its faces together."]}}